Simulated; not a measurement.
{"formula": "K3ZnF6", "space_group": "P2_1/c", "property": "electric field gradients and quadrupole couplings", "method": {"name": "r²SCAN", "program": "dft", "known_error": "In our tests on 74 crystals, none a known magnet or with a U, 83 quadrupole couplings lay typically 10% from the measured ones, but small ones can be far off, and in four salts with nearly degenerate d orbitals Fe's Mössbauer splittings were mostly 1.6 to 3 times too large."}, "notes": ["The gradients are for atoms at rest. Vzz is the tensor's principal value of largest size. A coupling is the size of eQVzz/h, for the isotope's tabulated quadrupole moment Q (Stone, IAEA, INDC(NDS)-0833, 2021). A site's number counts its element's sites in the structure's order.", "The gradients are those of the magnetic state, whose order, uneven filling of the orbitals or slight distortion can give a site a gradient or an asymmetry that the structure's symmetry forbids. Where it makes a site's atoms differ, the largest is given. An NQR line leaves out the hyperfine field of that order, which would split it.", "The remaining notes are on the crystal's structure and ground state.", "Without a U, r²SCAN can turn an insulating oxide or halide with moments into a metal.", "r²SCAN can give a metal moments that are too large, or that the real one lacks, and can choose the wrong order."], "caution": "The crystal's structure or ground state is in some doubt; see the notes after the results.", "values": {"sites": {"K1": {"Vzz_1e21_V_per_m2": 0.77, "asymmetry": 0.55, "isotope": "39K", "quadrupole_coupling_size_MHz": 1.12, "highest_NQR_line_MHz": 0.588}, "K2": {"Vzz_1e21_V_per_m2": -0.94, "asymmetry": 0.26, "isotope": "39K", "quadrupole_coupling_size_MHz": 1.37, "highest_NQR_line_MHz": 0.691}, "Zn": {"Vzz_1e21_V_per_m2": 9.65, "asymmetry": 0.29, "Vzz_axis": "towards a neighbouring F", "isotope": "67Zn", "quadrupole_coupling_size_MHz": 28.5, "highest_NQR_line_MHz": 8.4}, "F1": {"Vzz_1e21_V_per_m2": 16.2, "asymmetry": 0.02}, "F2": {"Vzz_1e21_V_per_m2": 10.6, "asymmetry": 0.06}, "F3": {"Vzz_1e21_V_per_m2": 9.13, "asymmetry": 0.1}}}, "structure": {"cell": {"a": 6.076, "b": 6.31, "c": 10.502, "beta": 126.07}, "sites": [["K", "2a", 0, 0, 0], ["K", "4e", 0.267, 0.0509, 0.7479], ["Zn", "2d", 0.5, 0, 0.5], ["F", "4e", 0.1996, 0.0367, 0.2903], ["F", "4e", 0.2803, 0.6775, 0.0387], ["F", "4e", 0.3858, 0.2439, 0.0585]], "relaxed_in": "r²SCAN", "starting_structure": "a calculated one from the Alexandria database"}, "ground_state": {"method": "r²SCAN", "program": "dft", "energy_above_hull_meV_per_atom": 10, "magnetic_order": "ferromagnetic", "kind_of_order_is_decided_in_this_method": false}, "notes_on_the_results": {"notes": ["At K1, K2, F1, F2 and F3, a coarser mesh of k-points may change the gradient by up to a quarter, or by 0.04 × 10²¹ V/m² where it is small.", "The remaining notes are on the crystal's structure and ground state.", "Another structure of this formula, one built by analogy with a form of K₃GaF₆, in space group I4/m, lies 8 meV per atom below the crystal.", "The magnetic order is undecided, since the lowest states are too close to rank with confidence."]}, "run_times": {"this_property": ["r²SCAN single point with electric field gradients, 2 runs (20 atoms, spin-polarised): 44 s (280 k-points) and 1.9 min (540 k-points) on 16 vCPUs."]}}